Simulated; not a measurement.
{"formula": "Cs3NaCr2O8", "space_group": "P-3m1", "property": "band gap", "method": {"name": "HSE06, without phonons or spin–orbit coupling, but for the values that name the coupling", "program": "dft", "known_error": "We have no test on chromates, and in our tests on 35 oxides of other early transition metals with wide gaps, HSE06 lay 1.0 eV above the measured edge of absorption on average."}, "notes": ["The chromate ion also absorbs light below this gap, by an excitation within the ion, so the gap is no edge of absorption."], "structure": {"cell": {"a": 6.166, "c": 8.122}, "sites": [["Cs", "1a", 0, 0, 0], ["Cs", "2d", "1/3", "2/3", 0.3218], ["Na", "1b", 0, 0, 0.5], ["Cr", "2d", "1/3", "2/3", 0.7551], ["O", "2d", "1/3", "2/3", 0.9549], ["O", "6i", 0.1878, 0.8122, 0.6858]], "relaxed_in": "r²SCAN", "starting_structure": "a calculated one, made by putting other elements into a structure from the Materials Project or the Crystallography Open Database and relaxing it with the learned potential PET-OMat"}, "values": {"band_gap_eV": 4.49, "gap_type": "direct", "valence_top_at": "K", "conduction_bottom_at": "K", "least_direct_gap_eV": 4.49, "band_gap_with_spin_orbit_eV": 4.49}, "ground_state": {"method": "r²SCAN", "program": "dft", "energy_above_hull_meV_per_atom": 4, "band_gap_eV": 3.33, "magnetic_order": "none"}, "notes_on_the_results": {"notes": ["Spin–orbit coupling doesn't change the gap in r²SCAN on this structure, and so is taken not to change HSE06's."]}, "run_times": {"this_property": ["HSE06 single point with band energies (14 atoms, 18 k-points, bands at 2 k-points): 16 s on 16 vCPUs (AMD EPYC).", "r²SCAN+SOC single point with band energies (14 atoms, 36 k-points, with a search for the band edges over many further k-points): 14 s on 16 vCPUs (AMD EPYC).", "Together these used 8.0 vCPU-minutes.", "Of these, the runs added for a study of the band edges with spin–orbit coupling (methods run: r²SCAN+SOC) used 3.7 vCPU-minutes.", "A calculation may also rest on runs that weren't added for it."]}}